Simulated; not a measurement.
{"subject": "Diffusion of one Pt adatom on Si(100)-(2×1), with one H on each dimer atom", "series": ["Adatoms on Si(100)-(2×1), with one H on each dimer atom, in which the adatom changes"], "substrate": "The cell has H₂₄Si₅₆ and one adatom, in 10.87 × 10.87 Å at 90°, and is 25.8 Å high. The slab was cut from the bulk crystal, with 7 atomic layers and an H-capped back. The lowest 2 layers and their H are held. Its lattice constants are r²SCAN+rVV10's. This is the flat monohydride, whereas a wafer that was last cleaned in HF is rougher and richer in H. The clean slab was relaxed in each semilocal method, also from one random shake, which found nothing lower by over 0.02 eV.", "method": {"r²SCAN+rVV10": "Plane-wave PAW in the DFT code, with a cutoff of 570 eV (the middle of a smooth one), 2 × 2 k-points shifted off Γ, Gaussian smearing of 0.01 eV extrapolated to zero, and a dipole correction. Spin is collinear, with a free moment. Each site and saddle is converged to 0.03 eV/Å on DFT's own forces, and each saddle's DFT curvature along its path is negative or nearly zero, unless a doubt says otherwise. Forces had an SCF tolerance of 1e-6 eV an atom, which is looser than the default. Each energy had the default, and the program's search for lower electronic states.", "rev-vdW-DF2": "Converged in the same way in the same cell, with a cutoff of 510 eV. Its points began at r²SCAN+rVV10's, and it had no search of its own for other sites or paths.", "PBEsol": "Converged in the same way in the same cell, with a cutoff of 510 eV. r²SCAN+rVV10's points didn't give its barriers, so it had a search of its own, from those paths.", "HSE06+D3(BJ)": "Single points on r²SCAN+rVV10's structures, at 510 eV, with the search for lower electronic states. D3 has its published weights, under which its coefficients can jump along a path, so the barriers are HSE06's without it. Only each route's highest saddle was repeated.", "search": "The learned potential PET-MAD-S v1.6.0, corrected to this case's 90 r²SCAN+rVV10 points, proposed the structures. From 15 unlike places it found 12 sites and traced 33 paths between sites. Exchange with the surface's atoms isn't covered. Every energy here is DFT's, but which sites a saddle joins, and the stability of each point in other directions, rest on that corrected potential. Two uncorrected potentials also relaxed starts on and between the surface's caps. DFT tried 4 proposals of theirs, which gave no site under the lowest until then. Further rounds let routes stop at minima beneath the surface that lie above the lowest site, but DFT converged no lower route, so the sites and routes are the earlier rounds'.", "left_out": "The energies have no zero-point or thermal part, and no spin–orbit coupling. The cell is neutral, and the surface has no defects but those named."}, "known_errors": ["Against 87 measured barriers on flat faces, mostly of metals, r²SCAN+rVV10's median error is 26% (0.08 eV), more often too high than too low, which misses our mark of 20%. Between cases that share an adatom or a substrate and differ by over 0.1 eV, it has the right order in 169 of 186 pairs, with a mean error of 47% of the mean difference. The measurements have errors too, and those of different laboratories sometimes differ severalfold. Only 9 of them aren't on metals (Ge(001), Si(001), TiO2(110), graphene), and there the median error is 31% (0.09 eV), or 26% in PBEsol.", "Against 26 measured adsorption energies of metal atoms, nearly all on metals, r²SCAN+rVV10's median error is 26% (0.53 eV; always guessing the measured median gives 15%), and it binds too strongly in 21. That misses our mark of 10%.", "A harder search from other starts, begun on another potential, was made for 19 random cases of this sort (4 slower ones, on the less symmetric faces above all, had not ended, and may do worse). It changed 1 of 18 barriers by over 0.03 eV (+0.12 eV), and 3 more had a value in only one of the searches. Rearranged structures are only met by chance, and it met one over 0.1 eV below the usual search's lowest in 4 of those cases. In one its lowest site was 0.1 eV (3%) lower.", "Thicker or wider slabs of this sort weren't tried with an adatom."], "meanings": "An adsorption energy is from the clean slab and the free atom, and is negative where the atom binds. A barrier for hopping is the highest saddle on the lowest route that was found from the adatom's lowest site to a copy of it, less that site's energy. A structure counts as rearranged, and not as a site, if an atom of the slab has left its place, or if the adatom lies over 2 Å below where it would touch the slab from above (by covalent radii). Hydrogen isn't counted in that height, and at a site the hydrogens may have turned, and one may have left its atom, by up to 4.2 Å.", "doubts": ["Some of these results are doubtful; see the notes after them."], "energies_eV": {"barrier for hopping, in the easiest direction": {"r²SCAN+rVV10": 0.35, "rev-vdW-DF2": 0.487, "PBEsol": 0.877, "HSE06": 0.604}, "barrier for hopping, in any other direction": {"r²SCAN+rVV10": 0.821, "rev-vdW-DF2": 0.848, "PBEsol": 0.877, "HSE06": 0.887}, "adsorption energy": {"r²SCAN+rVV10": -5.031, "rev-vdW-DF2": -4.991, "PBEsol": -5.61, "HSE06+D3(BJ)": -4.691}, "adsorption energy in a structure with a surface bond to H opened": {"r²SCAN+rVV10": -5.029, "rev-vdW-DF2": -4.86, "PBEsol": -5.609}, "adsorption energy in the rearranged structure": {"r²SCAN+rVV10": -5.401}}, "agreement_between_methods": ["The barrier for hopping spans 0.527 eV among these 4 methods, or 91% of their mean size.", "The adsorption energy spans 0.919 eV among these 4 methods, or 18% of their mean size.", "The adsorption energy in a structure with a surface bond to H opened spans 0.749 eV among these 3 methods, or 14% of their mean size.", "They agree on the sign of each energy that more than one of them gives."], "routes_in_r²SCAN+rVV10": {"barrier for hopping, in the easiest direction": "The route runs along the dimer rows. On the corrected potential the route has 3 moves, of 1.6, 1.3 and 1.6 Å, and advances by (2.7, 2.7) Å. At its highest saddle it is mostly the surface's atoms that move.", "barrier for hopping, in any other direction": "The route runs across the dimer rows. On the corrected potential the route has 7 moves, of 1.6, 1.9, 2.2, 0.7, 2.2, 1.9 and 1.6 Å, and advances by (-5.4, 5.4) Å."}, "sites_and_saddles_in_r²SCAN+rVV10": {"lowest site": {"nearest_neighbours_A": "2 Si at 2.24", "height_over_the_clean_slab's_outermost_atom_A": 0.12, "most_displaced_atom_of_the_slab": "H, by 1.19 Å, with its neighbours 1 Si at 1.51 Å", "adatom's_Bader_charge_e": -1.26, "adatom's_Hirshfeld_moment_muB": 0.0, "highest_filled_and_lowest_empty_level_at_the_sampled_k_points_from_the_vacuum_eV": {"r²SCAN+rVV10": [-5.06, -3.34], "HSE06+D3(BJ)": [-5.27, -3.11]}, "atoms_around_the_adatom_A": "Pt 0.00 0.00 0.00; Si -1.23 1.23 -1.42; Si 1.23 -1.23 -1.42; H -2.04 2.04 -0.44; H 2.04 -2.04 -0.44; Si 0.06 2.67 -2.74; Si 2.67 0.06 -2.74; Si -0.07 -2.68 -2.74; Si -2.68 -0.07 -2.74"}, "saddle of the hop in the easiest direction": {"energy_over_the_lowest_site_eV": 0.35, "nearest_neighbours_A": "2 Si at 2.43, 4 Si at 2.44, 1 Si at 2.57", "height_over_the_clean_slab's_outermost_atom_A": -1.44, "most_displaced_atom_of_the_slab": "H, by 0.55 Å", "adatom's_Bader_charge_e": -1.55, "adatom's_Hirshfeld_moment_muB": 0.0, "highest_filled_and_lowest_empty_level_at_the_sampled_k_points_from_the_vacuum_eV": {"r²SCAN+rVV10": [-5.3, -3.74], "HSE06+D3(BJ)": [-5.53, -3.55]}, "adatom's_rough_share_of_the_motion_along_the_path": 0.2, "atoms_around_the_adatom_A": "Pt 0.00 0.00 0.00; Si -1.48 1.48 -1.24; Si 1.48 -1.48 -1.24; Si -2.43 -0.21 0.14; Si -0.20 -2.43 0.14; Si 0.21 2.43 0.14; Si 2.43 0.21 0.14; Si 0.00 0.00 -2.57; H 0.21 -3.02 1.44; H 3.02 -0.20 1.45; H -0.20 3.02 1.45; H -3.02 0.20 1.44"}, "saddle of the hop in another direction": {"energy_over_the_lowest_site_eV": 0.821, "nearest_neighbours_A": "1 Si at 2.24, 1 Si at 2.25, 1 Si at 2.52", "height_over_the_clean_slab's_outermost_atom_A": -0.73, "most_displaced_atom_of_the_slab": "H, by 1.51 Å, with its neighbours 1 Si at 1.50 Å", "adatom's_Hirshfeld_moment_muB": 0.0, "highest_filled_and_lowest_empty_level_at_the_sampled_k_points_from_the_vacuum_eV": {"r²SCAN+rVV10": [-5.01, -3.71], "HSE06+D3(BJ)": [-5.2, -3.51]}, "adatom's_rough_share_of_the_motion_along_the_path": 0.86, "atoms_around_the_adatom_A": "Pt 0.00 0.00 0.00; Si 1.03 -0.31 -1.97; Si -1.61 -1.56 -0.09; Si 1.96 1.46 -0.62; H 2.60 1.17 0.70; Si -2.93 0.38 -0.56; Si 0.05 2.98 -0.60; H -1.96 -2.24 1.20; Si -1.78 2.05 -1.80; Si -0.48 0.85 -3.35; H -0.30 3.40 0.79; H -3.48 0.97 0.70; Si -1.97 -3.11 -1.84"}, "other site 1": {"energy_over_the_lowest_site_eV": 0.003, "nearest_neighbours_A": "1 H at 1.60, 1 H at 1.78, 1 Si at 2.30, 1 Si at 2.32, 1 Si at 2.45", "height_over_the_clean_slab's_outermost_atom_A": -0.3, "most_displaced_atom_of_the_slab": "H, by 1.79 Å, with its neighbours 1 Pt at 1.60 Å", "adatom's_Bader_charge_e": -0.9, "adatom's_Hirshfeld_moment_muB": 0.0, "highest_filled_and_lowest_empty_level_at_the_sampled_k_points_from_the_vacuum_eV": {"r²SCAN+rVV10": [-5.47, -4.09]}, "atoms_around_the_adatom_A": "Pt 0.00 0.00 0.00; H -0.33 -0.50 1.48; H 1.19 1.23 0.46; Si -1.78 -0.91 -1.12; Si 0.88 1.82 -1.13; Si 0.01 -0.06 -2.45; Si -3.50 0.77 -1.09; Si -0.79 3.54 -1.09; H -3.87 1.14 0.31; H -1.14 3.90 0.32; Si 1.48 -1.48 -3.61"}, "other site 2": {"energy_over_the_lowest_site_eV": 0.032, "nearest_neighbours_A": "1 Si at 2.31, 2 Si at 2.38", "height_over_the_clean_slab's_outermost_atom_A": -1.97, "most_displaced_atom_of_the_slab": "H, by 0.20 Å", "adatom's_Bader_charge_e": -1.12, "adatom's_Hirshfeld_moment_muB": 0.0, "highest_filled_and_lowest_empty_level_at_the_sampled_k_points_from_the_vacuum_eV": {"r²SCAN+rVV10": [-5.1, -3.82]}, "atoms_around_the_adatom_A": "Pt 0.00 0.00 0.00; Si -0.73 -0.73 -2.06; Si -2.20 0.66 -0.60; Si 0.66 -2.20 -0.60; Si -1.13 2.46 0.64; Si 2.46 -1.13 0.64; H 2.30 -0.79 2.09; H -0.79 2.30 2.09; Si 2.00 2.00 -1.90; Si 0.66 0.66 -3.35; Si 0.59 3.43 -0.64; Si 3.43 0.59 -0.64; Si -4.00 -0.20 0.63; Si -0.20 -4.00 0.63; H -3.61 -0.57 2.02; H -0.57 -3.61 2.02"}, "other site 3": {"energy_over_the_lowest_site_eV": 0.077, "nearest_neighbours_A": "2 Si at 2.28, 2 Si at 2.62", "height_over_the_clean_slab's_outermost_atom_A": -0.93, "most_displaced_atom_of_the_slab": "H, by 1.16 Å, with its neighbours 1 Si at 1.50 Å", "adatom's_Bader_charge_e": -1.35, "adatom's_Hirshfeld_moment_muB": 0.0, "highest_filled_and_lowest_empty_level_at_the_sampled_k_points_from_the_vacuum_eV": {"r²SCAN+rVV10": [-5.21, -3.72]}, "atoms_around_the_adatom_A": "Pt 0.00 0.00 0.00; Si 2.22 -0.36 -0.35; Si -0.37 2.22 -0.35; Si 0.89 -1.77 -1.71; Si -1.77 0.90 -1.71; Si -0.93 -2.65 -0.43; Si -2.66 -0.92 -0.43; Si -0.44 -0.43 -3.15; H 3.01 -1.06 0.71; H -1.06 3.01 0.72; H -0.59 -3.12 0.95; H -3.13 -0.59 0.95; Si 3.59 1.00 -1.66; Si 0.99 3.59 -1.66"}, "rearranged structure": {"energy_over_the_lowest_site_eV": -0.37, "place": "beneath the surface", "nearest_neighbours_A": "2 Si at 2.36, 1 Si at 2.38, 2 Si at 2.47, 1 Si at 2.65", "height_over_the_clean_slab's_outermost_atom_A": -2.79, "most_displaced_atom_of_the_slab": "H, by 0.28 Å", "adatom's_Hirshfeld_moment_muB": 0.0, "highest_filled_and_lowest_empty_level_at_the_sampled_k_points_from_the_vacuum_eV": {"r²SCAN+rVV10": [-4.87, -3.63]}, "atoms_around_the_adatom_A": "Pt 0.00 0.00 0.00; Si 0.62 2.27 0.23; Si -2.27 -0.62 0.23; Si -1.29 1.29 1.54; Si 2.10 0.72 -1.07; Si -0.72 -2.10 -1.07; Si 0.67 -0.67 -2.48; H -0.99 0.99 2.96; Si 0.73 -3.48 0.18; Si 3.48 -0.73 0.18; Si -0.70 3.45 -1.30; Si -3.45 0.70 -1.30; Si 2.50 -2.50 1.38; Si -2.05 2.05 -2.59; Si -0.68 0.68 -3.90; H 2.12 -2.12 2.77"}, "structure with a surface bond to H opened": {"found": "Apart from the search, by a relaxation that began with the atom inside such a bond. Here one Si–H bond has gone from 1.49 to 3.00 Å, with that H 1.60 Å from the adatom. Any other method relaxed this structure.", "nearest_neighbours_A": "1 H at 1.60, 1 H at 1.78, 1 Si at 2.30, 1 Si at 2.32, 1 Si at 2.45", "height_over_the_clean_slab's_outermost_atom_A": -0.31, "most_displaced_atom_of_the_slab": "H, by 1.76 Å, with its neighbours 1 Pt at 1.60 Å", "adatom's_Hirshfeld_moment_muB": 0.0, "atoms_around_the_adatom_A": "Pt 0.00 0.00 0.00; H 0.32 0.54 1.47; H -1.20 -1.23 0.46; Si 1.79 0.90 -1.12; Si -0.88 -1.83 -1.12; Si -0.01 0.04 -2.45; Si 3.51 -0.78 -1.08; Si 0.79 -3.55 -1.07; H 3.88 -1.15 0.32; H 1.14 -3.91 0.33; Si -1.48 1.46 -3.60"}}, "in_the_other_searches": {"PBEsol": {"lowest site": {"nearest_neighbours_A": "1 H at 1.61, 1 H at 1.74, 2 Si at 2.31, 1 Si at 2.44", "size_of_the_adatom's_moment_muB": 0.0}, "saddle of the easiest hop": {"nearest_neighbours_A": "1 Si at 2.24, 1 Si at 2.25, 1 Si at 2.52", "size_of_the_adatom's_moment_muB": 0.0}}}, "clean_surface": {"band_edges_on_a_Γ_centred_2x2_mesh_from_the_vacuum_eV": {"r²SCAN+rVV10": [-5.19, -3.77], "HSE06+D3(BJ)": [-5.43, -3.59]}, "the_same_at_the_k_points_of_the_adatom's_runs,_which_can_miss_the_edges": {"r²SCAN+rVV10": [-5.24, -3.56], "HSE06+D3(BJ)": [-5.49, -3.37]}}, "free_atom": {"moment_muB": {"r²SCAN+rVV10": 2.0, "rev-vdW-DF2": 2.0, "PBEsol": 2.0, "HSE06+D3(BJ)": 2.0}, "has_fractional_occupations_in": ["rev-vdW-DF2", "PBEsol"]}, "notes_on_the_results": {"doubts": ["The search's lowest site opens no bond of the surface's caps. A separate start, with the atom inside one of the surface's bonds to H, ended with one Si–H bond open, 0.00 eV higher in r²SCAN+rVV10. That is only a local minimum, and other such structures, which can be far lower, weren't sought.", "The search met a structure in which the atom has gone beneath the surface, or displaced or reacted with its atoms, and which is 0.37 eV lower in r²SCAN+rVV10 and 0.35 eV lower in PBEsol. So any barriers are those of a metastable adatom, and the barrier to that structure, which wasn't calculated, may be lower.", "In r²SCAN+rVV10 and PBEsol a path between sites that is lower than the hop leads down into a rearranged structure, on the corrected potential. It wasn't counted as a hop, so the atom may well sink or react before it hops, and no rates are given."]}, "run_times": ["r²SCAN+rVV10 relaxation of a clean slab (80 atoms): 49 s on 16 vCPUs (AMD EPYC).", "search for sites and paths on the learned potential PET-MAD-S v1.6.0 (81 atoms): 1,651 s on 8 vCPUs (AMD EPYC).", "r²SCAN+rVV10 single points that steer the search in the DFT code, 35 runs (81 atoms): 54 to 318 s each on 16 vCPUs (AMD EPYC, AMD EPYC 9755, Intel Xeon, Intel Xeon 6975P-C, Intel Xeon Platinum 8488C).", "search for sites and paths on the learned potential PET-MAD-S v1.6.0, corrected to the DFT points so far, 16 runs (81 atoms): 498 to 2,584 s each on 16 vCPUs (AMD EPYC, Intel Xeon).", "r²SCAN+rVV10 points that settle a minimum, and its search for lower states, in the DFT code, 6 runs (81 atoms): 266 to 502 s each on 16 vCPUs (AMD EPYC 9755, Intel Xeon, Intel Xeon 6975P-C).", "r²SCAN+rVV10 points that settle a saddle, and its search for lower states, in the DFT code, 3 runs (81 atoms): 548 to 754 s each on 16 vCPUs (AMD EPYC 9755, Intel Xeon).", "search for sites between the caps, on the learned potential PET-MAD-S v1.6.0 (81 atoms): 105 s on 16 vCPUs (AMD EPYC).", "search for sites between the caps, on the learned potential PET-OMat-S v1.0.0 (81 atoms): 69 s on 16 vCPUs (AMD EPYC).", "r²SCAN+rVV10 single point of a clean slab, with the search for lower states, in the DFT code (80 atoms): 94 s on 16 vCPUs (Intel Xeon).", "r²SCAN+rVV10 states of a free atom in the DFT code (1 atoms): 323 s on 8 vCPUs (AMD EPYC).", "r²SCAN+rVV10 single point of a clean slab, for its band edges, in the DFT code (80 atoms): 6 s on one H200.", "r²SCAN+rVV10 points that settle a minimum, and its search for lower states, in the DFT code, 2 runs (81 atoms): 43 to 46 s each on one H100.", "rev-vdW-DF2 relaxation of a clean slab, 2 runs (80 atoms): 25 to 51 s each on 16 vCPUs (AMD EPYC).", "rev-vdW-DF2 points that settle a minimum, and its search for lower states, in the DFT code (81 atoms): 33 s on one H100.", "PBEsol relaxation of a clean slab, 2 runs (80 atoms): 16 to 35 s each on 16 vCPUs (AMD EPYC).", "PBEsol points that settle a minimum, and its search for lower states, in the DFT code (81 atoms): 23 s on one H100.", "r²SCAN+rVV10 single points for the adatom's vibrations in the DFT code, 2 runs (81 atoms): 129 to 145 s each on 16 vCPUs (Intel Xeon 6975P-C).", "rev-vdW-DF2 single point of a clean slab, with the search for lower states, in the DFT code (80 atoms): 38 s on 16 vCPUs (AMD EPYC).", "rev-vdW-DF2 states of a free atom in the DFT code (1 atoms): 52 s on 8 vCPUs (AMD EPYC).", "rev-vdW-DF2 points that settle a minimum, and its search for lower states, in the DFT code, 3 runs (81 atoms): 125 to 243 s each on 16 vCPUs (AMD EPYC, Intel Xeon, Intel Xeon 6975P-C).", "rev-vdW-DF2 points that settle a saddle, and its search for lower states, in the DFT code, 3 runs (81 atoms): 205 to 389 s each on 16 vCPUs (AMD EPYC 9755, Intel Xeon).", "PBEsol single point of a clean slab, with the search for lower states, in the DFT code (80 atoms): 31 s on 16 vCPUs (AMD EPYC).", "PBEsol states of a free atom in the DFT code (1 atoms): 22 s on 8 vCPUs (AMD EPYC).", "PBEsol points that settle a minimum, and its search for lower states, in the DFT code, 4 runs (81 atoms): 111 to 210 s each on 16 vCPUs (AMD EPYC 9755, Intel Xeon, Intel Xeon 6975P-C).", "PBEsol points that settle a saddle, and its search for lower states, in the DFT code, 7 runs (81 atoms): 99 to 1,189 s each on 16 vCPUs (AMD EPYC, Intel Xeon, Intel Xeon 6975P-C).", "PBEsol single points that steer the search in the DFT code, 30 runs (81 atoms): 39 to 364 s each on 16 vCPUs (AMD EPYC, AMD EPYC 9755, Intel Xeon, Intel Xeon 6975P-C).", "HSE06+D3(BJ) single point of a clean slab, with the search for lower states, in the DFT code (80 atoms): 23 s on one H200.", "HSE06+D3(BJ) states of a free atom in the DFT code (1 atoms): 70 s on 8 vCPUs (AMD EPYC).", "HSE06+D3(BJ) single point of a clean slab, for its band edges, in the DFT code (80 atoms): 9 s on one H200.", "HSE06+D3(BJ) single points, with the search for lower states, in the DFT code (81 atoms): 796 s on 32 vCPUs (AMD EPYC)."]}